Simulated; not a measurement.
{"material": "amorphous Ge₀.₈Hf₀.₂O₂ on GaN", "family": "amorphous insulators on GaN and silicon carbide", "design": {"channel": "GaN", "host": "Ge", "guest": "Hf", "share": 0.2, "nitrogen": 0}, "what": "one periodic stack of amorphous Ge₀.₈Hf₀.₂O₂ and GaN(0001), with two interfaces", "formula": "Ga120Hf8Ge32H18N120O89", "method": "Quenched from the melt with the learned potential PET-MAD, and partly relaxed in r²SCAN with the channel's inner planes held. The barriers use this stack's line-up, HSE06 edges for the channel, and dielectric-dependent PBE0 edges for the vibrating glass. The channel is two mirrored halves, whose backs are capped with hydrogen and face each other across a gap.", "check_against_measurements": {"summary": "Barriers for holes were compared with 18 photoemission values from three groups, mostly of simple oxides on GaN. A change of insulator within one group's values was 0.63 eV off, against 1.03 eV for predicting no change, but among the metal oxides alone it was hardly better than predicting no change. Barriers for electrons failed the same check (1.6 eV off, no better than no change), and oxynitrides, the interface's own dipole and the other properties are unchecked.", "properties": {"barrier for holes": {"bar": "missed, with an error in a change of 0.63 eV, where 0.5 was allowed and predicting no change gives 1.03", "least_change_taken_as_resolved": "0.65 eV"}}, "failed": {"barrier for electrons": "an error in a change of 1.63 eV, against a bar of 0.50 and 1.60 for predicting no change"}}, "known_limit": "Against 12 measured cases on GaN and SiC, ten of this method's conduction edges were within about 0.8 eV, as often high as low. MgO's was about 3 eV too low, and that of an oxide of Al and Ti 1.5 eV too high. So a change in the barrier for electrons between insulators was no better than predicting none.", "caveats": ["By our own rule, a cell is partly crystallised if its cations' strongest Bragg peak is over half a perfect crystal's. Glassy ones have 0.15 to 0.4 of it, and some lie between.", "The hybrid's gaps of these glasses can miss those of real films by about 2 eV either way. Silica's is 9.9 eV against a measured 8.9 (Afanas'ev and Stesmans, 2000), and MgO's barriers on GaN are 2.3 eV for holes and 0.1 for electrons, against a measured 1.2 and 2.8 (Supardan and colleagues, 2019)."], "quench_ps": 14.1, "partly_crystallised": false, "strongest_bragg_peak_of_the_cations": 0.195, "barriers_ev": {"electrons": 1.061, "holes": 2.34}, "r2scan_gap_at_one_k_point_ev": 2.386, "largest_force_left_ev_angstrom": 0.131, "structure_from_learned_potential": {"lattice_angstrom": [[9.567, 5.524, 0.0], [-9.567, 5.524, 0.0], [0.0, 0.0, 48.44]], "sites_fractional": [["Ga", 0.9954, 0.4997, 0.5792], ["Ga", 0.1708, 0.8361, 0.5777], ["Ga", 0.0011, 0.9998, 0.5783], ["Ga", 0.1642, 0.3335, 0.5777], ["Ga", 0.3281, 0.6647, 0.5794], ["Ga", 0.3342, 0.1673, 0.579], ["Ga", 0.4956, 0.4961, 0.5786], ["Ga", 0.6656, 0.8311, 0.5804], ["Ga", 0.5018, 0.0018, 0.5806], ["Ga", 0.6642, 0.3284, 0.5804], ["Ga", 0.8331, 0.6669, 0.5796], ["Ga", 0.8358, 0.1657, 0.5775], ["N", 0.1623, 0.6661, 0.5654], ["N", 0.3361, 0.0025, 0.5657], ["N", 0.1658, 0.1668, 0.5653], ["N", 0.3299, 0.5002, 0.5656], ["N", 0.4983, 0.832, 0.5673], ["N", 0.5005, 0.3323, 0.5656], ["N", 0.6642, 0.6638, 0.5665], ["N", 0.8328, 0.9953, 0.5655], ["N", 0.6684, 0.1645, 0.5658], ["N", 0.8281, 0.4987, 0.5664], ["N", 0.0019, 0.834, 0.5661], ["N", 0.0007, 0.3366, 0.5653], ["Ga", 0.166, 0.6662, 0.5255], ["Ga", 0.3343, 0.0009, 0.5257], ["Ga", 0.1668, 0.1666, 0.5254], ["Ga", 0.3329, 0.5002, 0.5255], ["Ga", 0.5001, 0.8336, 0.5265], ["Ga", 0.5006, 0.3333, 0.5258], ["Ga", 0.6664, 0.6663, 0.5261], ["Ga", 0.8329, 0.9988, 0.5256], ["Ga", 0.6663, 0.1663, 0.5259], ["Ga", 0.8321, 0.4995, 0.5261], ["Ga", 0.0002, 0.8333, 0.5256], ["Ga", 0.0003, 0.3342, 0.5254], ["N", 0.0, 0.5, 0.5124], ["N", 0.1667, 0.8333, 0.5124], ["N", 0.0, 0.0, 0.5124], ["N", 0.1667, 0.3333, 0.5124], ["N", 0.3333, 0.6667, 0.5124], ["N", 0.3333, 0.1667, 0.5124], ["N", 0.5, 0.5, 0.5124], ["N", 0.6667, 0.8333, 0.5124], ["N", 0.5, 0.0, 0.5124], ["N", 0.6667, 0.3333, 0.5124], ["N", 0.8333, 0.6667, 0.5124], ["N", 0.8333, 0.1667, 0.5124], ["Ga", 0.0, 0.5, 0.472], ["Ga", 0.1667, 0.8333, 0.472], ["Ga", 0.0, 0.0, 0.472], ["Ga", 0.1667, 0.3333, 0.472], ["Ga", 0.3333, 0.6667, 0.472], ["Ga", 0.3333, 0.1667, 0.472], ["Ga", 0.5, 0.5, 0.472], ["Ga", 0.6667, 0.8333, 0.472], ["Ga", 0.5, 0.0, 0.472], ["Ga", 0.6667, 0.3333, 0.472], ["Ga", 0.8333, 0.6667, 0.472], ["Ga", 0.8333, 0.1667, 0.472], ["N", 0.1667, 0.6667, 0.4588], ["N", 0.3333, 1.0, 0.4588], ["N", 0.1667, 0.1667, 0.4588], ["N", 0.3333, 0.5, 0.4588], ["N", 0.5, 0.8333, 0.4588], ["N", 0.5, 0.3333, 0.4588], ["N", 0.6667, 0.6667, 0.4588], ["N", 0.8333, 1.0, 0.4588], ["N", 0.6667, 0.1667, 0.4588], ["N", 0.8333, 0.5, 0.4588], ["N", 0.0, 0.8333, 0.4588], ["N", 1.0, 0.3333, 0.4588], ["Ga", 0.1667, 0.6667, 0.4184], ["Ga", 0.3333, 1.0, 0.4184], ["Ga", 0.1667, 0.1667, 0.4184], ["Ga", 0.3333, 0.5, 0.4184], ["Ga", 0.5, 0.8333, 0.4184], ["Ga", 0.5, 0.3333, 0.4184], ["Ga", 0.6667, 0.6667, 0.4184], ["Ga", 0.8333, 1.0, 0.4184], ["Ga", 0.6667, 0.1667, 0.4184], ["Ga", 0.8333, 0.5, 0.4184], ["Ga", 0.0, 0.8333, 0.4184], ["Ga", 1.0, 0.3333, 0.4184], ["N", 0.0, 0.5, 0.4052], ["N", 0.1667, 0.8333, 0.4052], ["N", 0.0, 0.0, 0.4052], ["N", 0.1667, 0.3333, 0.4052], ["N", 0.3333, 0.6667, 0.4052], ["N", 0.3333, 0.1667, 0.4052], ["N", 0.5, 0.5, 0.4052], ["N", 0.6667, 0.8333, 0.4052], ["N", 0.5, 0.0, 0.4052], ["N", 0.6667, 0.3333, 0.4052], ["N", 0.8333, 0.6667, 0.4052], ["N", 0.8333, 0.1667, 0.4052], ["Ga", 0.0, 0.5, 0.3648], ["Ga", 0.1667, 0.8333, 0.3648], ["Ga", 0.0, 0.0, 0.3648], ["Ga", 0.1667, 0.3333, 0.3648], ["Ga", 0.3333, 0.6667, 0.3648], ["Ga", 0.3333, 0.1667, 0.3648], ["Ga", 0.5, 0.5, 0.3648], ["Ga", 0.6667, 0.8333, 0.3648], ["Ga", 0.5, 0.0, 0.3648], ["Ga", 0.6667, 0.3333, 0.3648], ["Ga", 0.8333, 0.6667, 0.3648], ["Ga", 0.8333, 0.1667, 0.3648], ["N", 0.1667, 0.6667, 0.3515], ["N", 0.3333, 1.0, 0.3515], ["N", 0.1667, 0.1667, 0.3515], ["N", 0.3333, 0.5, 0.3515], ["N", 0.5, 0.8333, 0.3515], ["N", 0.5, 0.3333, 0.3515], ["N", 0.6667, 0.6667, 0.3515], ["N", 0.8333, 1.0, 0.3515], ["N", 0.6667, 0.1667, 0.3515], ["N", 0.8333, 0.5, 0.3515], ["N", 0.0, 0.8333, 0.3515], ["N", 1.0, 0.3333, 0.3515], ["H", 0.3333, 1.0, 0.3305], ["H", 0.1667, 0.1667, 0.3305], ["H", 0.3333, 0.5, 0.3305], ["H", 0.5, 0.8333, 0.3305], ["H", 0.6667, 0.6667, 0.3305], ["H", 0.6667, 0.1667, 0.3305], ["H", 0.8333, 0.5, 0.3305], ["H", 0.0, 0.8333, 0.3305], ["H", 1.0, 0.3333, 0.3305], ["Ga", 0.9997, 0.5055, 0.0005], ["Ga", 0.1726, 0.8371, 0.9988], ["Ga", 0.9969, 0.9941, 0.9976], ["Ga", 0.1713, 0.3319, 0.0017], ["Ga", 0.3321, 0.6623, 0.0014], ["Ga", 0.3439, 0.1657, 0.9991], ["Ga", 0.5023, 0.4989, 0.0006], ["Ga", 0.6649, 0.8436, 0.0001], ["Ga", 0.5075, 0.9906, 0.0012], ["Ga", 0.6673, 0.334, 0.9994], ["Ga", 0.8364, 0.6694, 0.0007], ["Ga", 0.8405, 0.1734, 0.9989], ["N", 0.1669, 0.6683, 0.013], ["N", 0.3417, 0.9974, 0.0134], ["N", 0.1691, 0.1602, 0.0114], ["N", 0.3361, 0.498, 0.0142], ["N", 0.4956, 0.8241, 0.0164], ["N", 0.5036, 0.3328, 0.014], ["N", 0.6687, 0.674, 0.0118], ["N", 0.836, 0.0059, 0.0123], ["N", 0.67, 0.1659, 0.0119], ["N", 0.8322, 0.4989, 0.014], ["N", 0.0047, 0.8351, 0.0132], ["N", 0.003, 0.3374, 0.0132], ["Ga", 0.1668, 0.6676, 0.0533], ["Ga", 0.3343, 0.9993, 0.0533], ["Ga", 0.1669, 0.1646, 0.0526], ["Ga", 0.3341, 0.5002, 0.054], ["Ga", 0.4994, 0.8322, 0.0551], ["Ga", 0.5005, 0.3327, 0.0537], ["Ga", 0.6667, 0.6679, 0.0529], ["Ga", 0.8341, 0.001, 0.0531], ["Ga", 0.6673, 0.1669, 0.053], ["Ga", 0.8332, 0.4996, 0.0537], ["Ga", 0.0012, 0.8338, 0.0532], ["Ga", 1.0, 0.3339, 0.0535], ["N", 0.0, 0.5, 0.0668], ["N", 0.1667, 0.8333, 0.0668], ["N", 0.0, 0.0, 0.0668], ["N", 0.1667, 0.3333, 0.0668], ["N", 0.3333, 0.6667, 0.0668], ["N", 0.3333, 0.1667, 0.0668], ["N", 0.5, 0.5, 0.0668], ["N", 0.6667, 0.8333, 0.0668], ["N", 0.5, 0.0, 0.0668], ["N", 0.6667, 0.3333, 0.0668], ["N", 0.8333, 0.6667, 0.0668], ["N", 0.8333, 0.1667, 0.0668], ["Ga", 0.0, 0.5, 0.1072], ["Ga", 0.1667, 0.8333, 0.1072], ["Ga", 0.0, 0.0, 0.1072], ["Ga", 0.1667, 0.3333, 0.1072], ["Ga", 0.3333, 0.6667, 0.1072], ["Ga", 0.3333, 0.1667, 0.1072], ["Ga", 0.5, 0.5, 0.1072], ["Ga", 0.6667, 0.8333, 0.1072], ["Ga", 0.5, 0.0, 0.1072], ["Ga", 0.6667, 0.3333, 0.1072], ["Ga", 0.8333, 0.6667, 0.1072], ["Ga", 0.8333, 0.1667, 0.1072], ["N", 0.1667, 0.6667, 0.1204], ["N", 0.3333, 1.0, 0.1204], ["N", 0.1667, 0.1667, 0.1204], ["N", 0.3333, 0.5, 0.1204], ["N", 0.5, 0.8333, 0.1204], ["N", 0.5, 0.3333, 0.1204], ["N", 0.6667, 0.6667, 0.1204], ["N", 0.8333, 1.0, 0.1204], ["N", 0.6667, 0.1667, 0.1204], ["N", 0.8333, 0.5, 0.1204], ["N", 0.0, 0.8333, 0.1204], ["N", 1.0, 0.3333, 0.1204], ["Ga", 0.1667, 0.6667, 0.1608], ["Ga", 0.3333, 1.0, 0.1608], ["Ga", 0.1667, 0.1667, 0.1608], ["Ga", 0.3333, 0.5, 0.1608], ["Ga", 0.5, 0.8333, 0.1608], ["Ga", 0.5, 0.3333, 0.1608], ["Ga", 0.6667, 0.6667, 0.1608], ["Ga", 0.8333, 1.0, 0.1608], ["Ga", 0.6667, 0.1667, 0.1608], ["Ga", 0.8333, 0.5, 0.1608], ["Ga", 0.0, 0.8333, 0.1608], ["Ga", 1.0, 0.3333, 0.1608], ["N", 0.0, 0.5, 0.1741], ["N", 0.1667, 0.8333, 0.1741], ["N", 0.0, 0.0, 0.1741], ["N", 0.1667, 0.3333, 0.1741], ["N", 0.3333, 0.6667, 0.1741], ["N", 0.3333, 0.1667, 0.1741], ["N", 0.5, 0.5, 0.1741], ["N", 0.6667, 0.8333, 0.1741], ["N", 0.5, 0.0, 0.1741], ["N", 0.6667, 0.3333, 0.1741], ["N", 0.8333, 0.6667, 0.1741], ["N", 0.8333, 0.1667, 0.1741], ["Ga", 0.0, 0.5, 0.2145], ["Ga", 0.1667, 0.8333, 0.2145], ["Ga", 0.0, 0.0, 0.2145], ["Ga", 0.1667, 0.3333, 0.2145], ["Ga", 0.3333, 0.6667, 0.2145], ["Ga", 0.3333, 0.1667, 0.2145], ["Ga", 0.5, 0.5, 0.2145], ["Ga", 0.6667, 0.8333, 0.2145], ["Ga", 0.5, 0.0, 0.2145], ["Ga", 0.6667, 0.3333, 0.2145], ["Ga", 0.8333, 0.6667, 0.2145], ["Ga", 0.8333, 0.1667, 0.2145], ["N", 0.1667, 0.6667, 0.2277], ["N", 0.3333, 1.0, 0.2277], ["N", 0.1667, 0.1667, 0.2277], ["N", 0.3333, 0.5, 0.2277], ["N", 0.5, 0.8333, 0.2277], ["N", 0.5, 0.3333, 0.2277], ["N", 0.6667, 0.6667, 0.2277], ["N", 0.8333, 1.0, 0.2277], ["N", 0.6667, 0.1667, 0.2277], ["N", 0.8333, 0.5, 0.2277], ["N", 0.0, 0.8333, 0.2277], ["N", 1.0, 0.3333, 0.2277], ["H", 0.3333, 1.0, 0.2487], ["H", 0.1667, 0.1667, 0.2487], ["H", 0.3333, 0.5, 0.2487], ["H", 0.5, 0.8333, 0.2487], ["H", 0.6667, 0.6667, 0.2487], ["H", 0.6667, 0.1667, 0.2487], ["H", 0.8333, 0.5, 0.2487], ["H", 0.0, 0.8333, 0.2487], ["H", 1.0, 0.3333, 0.2487], ["O", 0.8352, 0.3814, 0.9146], ["O", 0.3154, 0.3243, 0.7226], ["Ge", 0.2419, 0.7469, 0.6363], ["O", 0.598, 0.0775, 0.7638], ["Ge", 0.2707, 0.0177, 0.9423], ["Ge", 0.4977, 0.7911, 0.9476], ["O", 0.9555, 0.2156, 0.8748], ["O", 0.0009, 0.3284, 0.7541], ["O", 0.3156, 0.7061, 0.8099], ["O", 0.6499, 0.3024, 0.6174], ["Ge", 0.4177, 0.4887, 0.7059], ["Ge", 0.1903, 0.6477, 0.8367], ["O", 0.9761, 0.3994, 0.6705], ["Ge", 0.624, 0.5634, 0.8838], ["Hf", 0.1388, 0.9713, 0.8239], ["O", 0.2485, 0.3668, 0.7815], ["Ge", 0.3518, 0.7388, 0.7751], ["O", 0.7114, 0.5645, 0.9168], ["O", 0.8673, 0.1638, 0.614], ["Ge", 0.745, 0.2526, 0.94], ["O", 0.2066, 0.7606, 0.7124], ["O", 0.0739, 0.6882, 0.6556], ["Ge", 0.6916, 0.5374, 0.6807], ["O", 0.328, 0.7644, 0.8599], ["O", 0.0136, 0.512, 0.9609], ["Hf", 0.3472, 0.181, 0.6879], ["O", 0.1052, 0.9225, 0.8654], ["O", 0.8785, 0.8406, 0.662], ["O", 0.3917, 0.1471, 0.9637], ["Ge", 0.6807, 0.3858, 0.8349], ["Ge", 0.3307, 0.3278, 0.6303], ["O", 0.1868, 0.8598, 0.961], ["O", 0.8436, 0.7064, 0.8676], ["Hf", 0.9857, 0.4035, 0.8835], ["O", 0.9755, 0.899, 0.7977], ["O", 0.8771, 0.2297, 0.9582], ["O", 0.7066, 0.1382, 0.6577], ["Ge", 0.4935, 0.989, 0.9045], ["O", 0.6311, 0.7227, 0.875], ["O", 0.5454, 0.0278, 0.87], ["O", 0.4689, 0.4944, 0.9046], ["Ge", 0.057, 0.3842, 0.9488], ["O", 0.7945, 0.6357, 0.7084], ["Ge", 0.998, 0.1573, 0.6312], ["O", 0.8468, 0.9607, 0.8464], ["O", 0.0105, 0.6063, 0.8909], ["O", 0.0655, 0.4899, 0.8011], ["O", 0.6925, 0.3405, 0.9615], ["O", 0.3168, 0.5626, 0.6932], ["O", 0.4586, 0.4802, 0.6157], ["O", 0.9569, 0.2167, 0.818], ["O", 0.6424, 0.0994, 0.9233], ["O", 0.9665, 0.1498, 0.6663], ["O", 0.2817, 0.6443, 0.6162], ["Hf", 0.0565, 0.883, 0.6458], ["Ge", 0.0211, 0.7455, 0.8719], ["Ge", 0.5581, 0.5491, 0.9363], ["O", 0.3061, 0.3152, 0.6656], ["O", 0.9177, 0.9379, 0.963], ["O", 0.1514, 0.066, 0.93], ["Hf", 0.7989, 0.2463, 0.7495], ["O", 0.8089, 0.1922, 0.7113], ["Ge", 0.978, 0.9292, 0.9302], ["O", 0.4969, 0.2859, 0.772], ["O", 0.5301, 0.7891, 0.7728], ["O", 0.3404, 0.0746, 0.7254], ["O", 0.9688, 0.4859, 0.6162], ["O", 0.3605, 0.8067, 0.6633], ["Ge", 0.9285, 0.9624, 0.7692], ["O", 0.4926, 0.004, 0.6182], ["O", 0.6126, 0.7235, 0.9463], ["Ge", 0.6694, 0.4345, 0.7722], ["O", 0.7577, 0.3998, 0.7463], ["O", 0.8485, 0.6453, 0.9645], ["O", 0.3283, 0.8833, 0.7663], ["O", 0.1027, 0.4211, 0.915], ["Ge", 0.4392, 0.9212, 0.8435], ["O", 0.0776, 0.0958, 0.7542], ["Hf", 0.2747, 0.2283, 0.7613], ["O", 0.7315, 0.495, 0.8061], ["Hf", 0.903, 0.5893, 0.9322], ["O", 0.8332, 0.8486, 0.7426], ["O", 0.1239, 0.4885, 0.853], ["O", 0.6515, 0.5759, 0.7628], ["Hf", 0.4625, 0.1073, 0.794], ["O", 0.4817, 0.1693, 0.6653], ["O", 0.4915, 0.4472, 0.9645], ["Ge", 0.9116, 0.3447, 0.8153], ["O", 0.7781, 0.4712, 0.6622], ["O", 0.5291, 0.4138, 0.6955], ["O", 0.9915, 0.7859, 0.9172], ["O", 0.3307, 0.9694, 0.8255], ["O", 0.4662, 0.8758, 0.7169], ["O", 0.3512, 0.0085, 0.9116], ["Ge", 0.1412, 0.436, 0.7739], ["O", 0.8126, 0.0319, 0.7763], ["Ge", 0.858, 0.2199, 0.677], ["Ge", 0.7455, 0.7485, 0.6375], ["O", 0.598, 0.9364, 0.9704], ["O", 0.6118, 0.4343, 0.862], ["O", 0.6238, 0.6152, 0.6589], ["O", 0.5609, 0.9819, 0.8142], ["O", 0.2503, 0.5921, 0.7555], ["O", 0.1676, 0.3419, 0.9645], ["O", 0.136, 0.1378, 0.8372], ["O", 0.16, 0.3059, 0.6178], ["O", 0.4624, 0.8246, 0.9145], ["Ge", 0.7103, 0.6801, 0.7337], ["O", 0.8375, 0.3818, 0.8455], ["O", 0.5497, 0.6499, 0.7198], ["O", 0.7765, 0.2794, 0.7921], ["O", 0.5454, 0.2241, 0.8264], ["O", 0.1901, 0.8528, 0.6167], ["O", 0.6753, 0.8277, 0.6181], ["Ge", 0.9411, 0.5072, 0.65], ["O", 0.3261, 0.1794, 0.6166], ["O", 0.3442, 0.6724, 0.9637], ["O", 0.1832, 0.0131, 0.6721], ["O", 0.8561, 0.7057, 0.6172], ["O", 0.0715, 0.7122, 0.8368], ["O", 0.0208, 0.0153, 0.6184], ["Ge", 0.3357, 0.9154, 0.7293], ["Ge", 0.582, 0.1547, 0.6385], ["Ge", 0.3393, 0.7325, 0.6963], ["O", 0.2705, 0.0899, 0.7903], ["Ge", 0.9845, 0.138, 0.8468], ["O", 0.8709, 0.9428, 0.9047], ["Ge", 0.636, 0.9623, 0.7828], ["Ge", 0.8103, 0.8485, 0.874]]}, "structure_after_r2scan": {"lattice_angstrom": [[9.567, 5.524, 0.0], [-9.567, 5.524, 0.0], [0.0, 0.0, 48.44]], "sites_fractional": [["Ga", 0.995, 0.5008, 0.5792], ["Ga", 0.1699, 0.8378, 0.5776], ["Ga", 0.0001, 0.0007, 0.5782], ["Ga", 0.1637, 0.3349, 0.5777], ["Ga", 0.3277, 0.6664, 0.5793], ["Ga", 0.334, 0.17, 0.5798], ["Ga", 0.496, 0.4987, 0.5781], ["Ga", 0.6648, 0.8317, 0.5803], ["Ga", 0.5009, 0.0024, 0.5804], ["Ga", 0.6636, 0.3295, 0.5804], ["Ga", 0.8323, 0.6677, 0.5796], ["Ga", 0.8351, 0.1668, 0.5774], ["N", 0.1619, 0.6678, 0.5655], ["N", 0.3356, 0.005, 0.566], ["N", 0.1655, 0.1682, 0.5657], ["N", 0.329, 0.5014, 0.5656], ["N", 0.4981, 0.8331, 0.5672], ["N", 0.5, 0.3339, 0.5658], ["N", 0.6646, 0.6655, 0.5663], ["N", 0.832, 0.9963, 0.5656], ["N", 0.6678, 0.1657, 0.5659], ["N", 0.8278, 0.4996, 0.5665], ["N", 0.0009, 0.8351, 0.5662], ["N", 0.0005, 0.3377, 0.5653], ["Ga", 0.1659, 0.6664, 0.5255], ["Ga", 0.3344, 0.0014, 0.5258], ["Ga", 0.167, 0.1669, 0.5255], ["Ga", 0.3327, 0.5005, 0.5254], ["Ga", 0.5, 0.8337, 0.5264], ["Ga", 0.5004, 0.3332, 0.5258], ["Ga", 0.6666, 0.6667, 0.526], ["Ga", 0.8328, 0.999, 0.5255], ["Ga", 0.6663, 0.1666, 0.5258], ["Ga", 0.832, 0.4996, 0.5261], ["Ga", 0.0, 0.8334, 0.5256], ["Ga", 0.0004, 0.3344, 0.5253], ["N", 0.0, 0.5, 0.5124], ["N", 0.1667, 0.8333, 0.5124], ["N", 0.0, 0.0, 0.5124], ["N", 0.1667, 0.3333, 0.5124], ["N", 0.3333, 0.6667, 0.5124], ["N", 0.3333, 0.1667, 0.5124], ["N", 0.5, 0.5, 0.5124], ["N", 0.6667, 0.8333, 0.5124], ["N", 0.5, 0.0, 0.5124], ["N", 0.6667, 0.3333, 0.5124], ["N", 0.8333, 0.6667, 0.5124], ["N", 0.8333, 0.1667, 0.5124], ["Ga", 0.0, 0.5, 0.472], ["Ga", 0.1667, 0.8333, 0.472], ["Ga", 0.0, 0.0, 0.472], ["Ga", 0.1667, 0.3333, 0.472], ["Ga", 0.3333, 0.6667, 0.472], ["Ga", 0.3333, 0.1667, 0.472], ["Ga", 0.5, 0.5, 0.472], ["Ga", 0.6667, 0.8333, 0.472], ["Ga", 0.5, 0.0, 0.472], ["Ga", 0.6667, 0.3333, 0.472], ["Ga", 0.8333, 0.6667, 0.472], ["Ga", 0.8333, 0.1667, 0.472], ["N", 0.1667, 0.6667, 0.4588], ["N", 0.3333, 1.0, 0.4588], ["N", 0.1667, 0.1667, 0.4588], ["N", 0.3333, 0.5, 0.4588], ["N", 0.5, 0.8333, 0.4588], ["N", 0.5, 0.3333, 0.4588], ["N", 0.6667, 0.6667, 0.4588], ["N", 0.8333, 1.0, 0.4588], ["N", 0.6667, 0.1667, 0.4588], ["N", 0.8333, 0.5, 0.4588], ["N", 0.0, 0.8333, 0.4588], ["N", 1.0, 0.3333, 0.4588], ["Ga", 0.1667, 0.6667, 0.4184], ["Ga", 0.3333, 1.0, 0.4184], ["Ga", 0.1667, 0.1667, 0.4184], ["Ga", 0.3333, 0.5, 0.4184], ["Ga", 0.5, 0.8333, 0.4184], ["Ga", 0.5, 0.3333, 0.4184], ["Ga", 0.6667, 0.6667, 0.4184], ["Ga", 0.8333, 1.0, 0.4184], ["Ga", 0.6667, 0.1667, 0.4184], ["Ga", 0.8333, 0.5, 0.4184], ["Ga", 0.0, 0.8333, 0.4184], ["Ga", 1.0, 0.3333, 0.4184], ["N", 0.0, 0.5, 0.4052], ["N", 0.1667, 0.8333, 0.4052], ["N", 0.0, 0.0, 0.4052], ["N", 0.1667, 0.3333, 0.4052], ["N", 0.3333, 0.6667, 0.4052], ["N", 0.3333, 0.1667, 0.4052], ["N", 0.5, 0.5, 0.4052], ["N", 0.6667, 0.8333, 0.4052], ["N", 0.5, 0.0, 0.4052], ["N", 0.6667, 0.3333, 0.4052], ["N", 0.8333, 0.6667, 0.4052], ["N", 0.8333, 0.1667, 0.4052], ["Ga", 0.0, 0.5, 0.3648], ["Ga", 0.1667, 0.8333, 0.3648], ["Ga", 0.0, 0.0, 0.3648], ["Ga", 0.1667, 0.3333, 0.3648], ["Ga", 0.3333, 0.6667, 0.3648], ["Ga", 0.3333, 0.1667, 0.3648], ["Ga", 0.5, 0.5, 0.3648], ["Ga", 0.6667, 0.8333, 0.3648], ["Ga", 0.5, 0.0, 0.3648], ["Ga", 0.6667, 0.3333, 0.3648], ["Ga", 0.8333, 0.6667, 0.3648], ["Ga", 0.8333, 0.1667, 0.3648], ["N", 0.1667, 0.6667, 0.3515], ["N", 0.3333, 1.0, 0.3515], ["N", 0.1667, 0.1667, 0.3515], ["N", 0.3333, 0.5, 0.3515], ["N", 0.5, 0.8333, 0.3515], ["N", 0.5, 0.3333, 0.3515], ["N", 0.6667, 0.6667, 0.3515], ["N", 0.8333, 1.0, 0.3515], ["N", 0.6667, 0.1667, 0.3515], ["N", 0.8333, 0.5, 0.3515], ["N", 0.0, 0.8333, 0.3515], ["N", 1.0, 0.3333, 0.3515], ["H", 0.3333, 1.0, 0.3305], ["H", 0.1667, 0.1667, 0.3305], ["H", 0.3333, 0.5, 0.3305], ["H", 0.5, 0.8333, 0.3305], ["H", 0.6667, 0.6667, 0.3305], ["H", 0.6667, 0.1667, 0.3305], ["H", 0.8333, 0.5, 0.3305], ["H", 0.0, 0.8333, 0.3305], ["H", 1.0, 0.3333, 0.3305], ["Ga", 0.9997, 0.5057, 0.0006], ["Ga", 0.1722, 0.8378, 0.9988], ["Ga", 0.9947, 0.9931, 0.9979], ["Ga", 0.1707, 0.3319, 0.0017], ["Ga", 0.3323, 0.6629, 0.0014], ["Ga", 0.3424, 0.1658, 0.9992], ["Ga", 0.5017, 0.4988, 0.0006], ["Ga", 0.6651, 0.8438, 0.0002], ["Ga", 0.5071, 0.9907, 0.0012], ["Ga", 0.6668, 0.3334, 0.9994], ["Ga", 0.8347, 0.6682, 0.0005], ["Ga", 0.8397, 0.1734, 0.9991], ["N", 0.167, 0.6688, 0.0129], ["N", 0.3419, 0.9981, 0.0133], ["N", 0.1676, 0.1597, 0.0114], ["N", 0.3356, 0.4981, 0.0141], ["N", 0.496, 0.8248, 0.0164], ["N", 0.5032, 0.3328, 0.0139], ["N", 0.6678, 0.6737, 0.0118], ["N", 0.8353, 0.006, 0.0125], ["N", 0.6697, 0.1655, 0.012], ["N", 0.8319, 0.4984, 0.0139], ["N", 0.0033, 0.834, 0.0131], ["N", 0.0025, 0.3376, 0.0132], ["Ga", 0.1667, 0.6676, 0.0533], ["Ga", 0.3343, 0.9993, 0.0533], ["Ga", 0.1667, 0.1646, 0.0527], ["Ga", 0.3341, 0.5003, 0.0539], ["Ga", 0.4993, 0.8322, 0.0551], ["Ga", 0.5004, 0.3328, 0.0536], ["Ga", 0.6667, 0.6679, 0.053], ["Ga", 0.8339, 0.0011, 0.0532], ["Ga", 0.6672, 0.1668, 0.0531], ["Ga", 0.833, 0.4996, 0.0537], ["Ga", 0.0009, 0.8337, 0.0531], ["Ga", 0.9999, 0.334, 0.0536], ["N", 0.0, 0.5, 0.0668], ["N", 0.1667, 0.8333, 0.0668], ["N", 0.0, 0.0, 0.0668], ["N", 0.1667, 0.3333, 0.0668], ["N", 0.3333, 0.6667, 0.0668], ["N", 0.3333, 0.1667, 0.0668], ["N", 0.5, 0.5, 0.0668], ["N", 0.6667, 0.8333, 0.0668], ["N", 0.5, 0.0, 0.0668], ["N", 0.6667, 0.3333, 0.0668], ["N", 0.8333, 0.6667, 0.0668], ["N", 0.8333, 0.1667, 0.0668], ["Ga", 0.0, 0.5, 0.1072], ["Ga", 0.1667, 0.8333, 0.1072], ["Ga", 0.0, 0.0, 0.1072], ["Ga", 0.1667, 0.3333, 0.1072], ["Ga", 0.3333, 0.6667, 0.1072], ["Ga", 0.3333, 0.1667, 0.1072], ["Ga", 0.5, 0.5, 0.1072], ["Ga", 0.6667, 0.8333, 0.1072], ["Ga", 0.5, 0.0, 0.1072], ["Ga", 0.6667, 0.3333, 0.1072], ["Ga", 0.8333, 0.6667, 0.1072], ["Ga", 0.8333, 0.1667, 0.1072], ["N", 0.1667, 0.6667, 0.1204], ["N", 0.3333, 1.0, 0.1204], ["N", 0.1667, 0.1667, 0.1204], ["N", 0.3333, 0.5, 0.1204], ["N", 0.5, 0.8333, 0.1204], ["N", 0.5, 0.3333, 0.1204], ["N", 0.6667, 0.6667, 0.1204], ["N", 0.8333, 1.0, 0.1204], ["N", 0.6667, 0.1667, 0.1204], ["N", 0.8333, 0.5, 0.1204], ["N", 0.0, 0.8333, 0.1204], ["N", 1.0, 0.3333, 0.1204], ["Ga", 0.1667, 0.6667, 0.1608], ["Ga", 0.3333, 1.0, 0.1608], ["Ga", 0.1667, 0.1667, 0.1608], ["Ga", 0.3333, 0.5, 0.1608], ["Ga", 0.5, 0.8333, 0.1608], ["Ga", 0.5, 0.3333, 0.1608], ["Ga", 0.6667, 0.6667, 0.1608], ["Ga", 0.8333, 1.0, 0.1608], ["Ga", 0.6667, 0.1667, 0.1608], ["Ga", 0.8333, 0.5, 0.1608], ["Ga", 0.0, 0.8333, 0.1608], ["Ga", 1.0, 0.3333, 0.1608], ["N", 0.0, 0.5, 0.1741], ["N", 0.1667, 0.8333, 0.1741], ["N", 0.0, 0.0, 0.1741], ["N", 0.1667, 0.3333, 0.1741], ["N", 0.3333, 0.6667, 0.1741], ["N", 0.3333, 0.1667, 0.1741], ["N", 0.5, 0.5, 0.1741], ["N", 0.6667, 0.8333, 0.1741], ["N", 0.5, 0.0, 0.1741], ["N", 0.6667, 0.3333, 0.1741], ["N", 0.8333, 0.6667, 0.1741], ["N", 0.8333, 0.1667, 0.1741], ["Ga", 0.0, 0.5, 0.2145], ["Ga", 0.1667, 0.8333, 0.2145], ["Ga", 0.0, 0.0, 0.2145], ["Ga", 0.1667, 0.3333, 0.2145], ["Ga", 0.3333, 0.6667, 0.2145], ["Ga", 0.3333, 0.1667, 0.2145], ["Ga", 0.5, 0.5, 0.2145], ["Ga", 0.6667, 0.8333, 0.2145], ["Ga", 0.5, 0.0, 0.2145], ["Ga", 0.6667, 0.3333, 0.2145], ["Ga", 0.8333, 0.6667, 0.2145], ["Ga", 0.8333, 0.1667, 0.2145], ["N", 0.1667, 0.6667, 0.2277], ["N", 0.3333, 1.0, 0.2277], ["N", 0.1667, 0.1667, 0.2277], ["N", 0.3333, 0.5, 0.2277], ["N", 0.5, 0.8333, 0.2277], ["N", 0.5, 0.3333, 0.2277], ["N", 0.6667, 0.6667, 0.2277], ["N", 0.8333, 1.0, 0.2277], ["N", 0.6667, 0.1667, 0.2277], ["N", 0.8333, 0.5, 0.2277], ["N", 0.0, 0.8333, 0.2277], ["N", 1.0, 0.3333, 0.2277], ["H", 0.3333, 1.0, 0.2487], ["H", 0.1667, 0.1667, 0.2487], ["H", 0.3333, 0.5, 0.2487], ["H", 0.5, 0.8333, 0.2487], ["H", 0.6667, 0.6667, 0.2487], ["H", 0.6667, 0.1667, 0.2487], ["H", 0.8333, 0.5, 0.2487], ["H", 0.0, 0.8333, 0.2487], ["H", 1.0, 0.3333, 0.2487], ["O", 0.833, 0.3791, 0.9145], ["O", 0.3055, 0.3122, 0.7198], ["Ge", 0.2436, 0.7552, 0.6361], ["O", 0.5878, 0.0782, 0.7626], ["Ge", 0.2634, 0.0175, 0.9421], ["Ge", 0.496, 0.7907, 0.947], ["O", 0.9453, 0.2099, 0.8752], ["O", 0.9937, 0.3337, 0.7516], ["O", 0.3152, 0.6938, 0.8088], ["O", 0.6461, 0.3025, 0.6175], ["Ge", 0.4007, 0.4708, 0.6993], ["Ge", 0.1838, 0.6339, 0.8344], ["O", 0.9764, 0.4005, 0.6708], ["Ge", 0.6116, 0.5495, 0.8832], ["Hf", 0.1266, 0.9735, 0.8218], ["O", 0.2352, 0.3568, 0.779], ["Ge", 0.35, 0.7341, 0.7742], ["O", 0.7033, 0.5568, 0.916], ["O", 0.8685, 0.1672, 0.6139], ["Ge", 0.7409, 0.2496, 0.9396], ["O", 0.194, 0.7522, 0.712], ["O", 0.0732, 0.6909, 0.6554], ["Ge", 0.6895, 0.5315, 0.6814], ["O", 0.313, 0.7605, 0.858], ["O", 0.0103, 0.511, 0.9608], ["Hf", 0.3474, 0.1771, 0.6885], ["O", 0.0952, 0.906, 0.8619], ["O", 0.8723, 0.8406, 0.6618], ["O", 0.3829, 0.149, 0.9633], ["Ge", 0.672, 0.38, 0.8331], ["Ge", 0.3345, 0.3404, 0.6305], ["O", 0.1835, 0.8602, 0.9611], ["O", 0.8362, 0.695, 0.8662], ["Hf", 0.9832, 0.4009, 0.8836], ["O", 0.9621, 0.8996, 0.7959], ["O", 0.8735, 0.2282, 0.9581], ["O", 0.707, 0.1401, 0.6572], ["Ge", 0.4863, 0.9882, 0.9041], ["O", 0.6242, 0.7109, 0.8745], ["O", 0.5301, 0.024, 0.8691], ["O", 0.4584, 0.4807, 0.9044], ["Ge", 0.0528, 0.3827, 0.9488], ["O", 0.7864, 0.6358, 0.709], ["Ge", 0.998, 0.1595, 0.6313], ["O", 0.8393, 0.9514, 0.8467], ["O", 0.0054, 0.6029, 0.8896], ["O", 0.0635, 0.4819, 0.8008], ["O", 0.6846, 0.3325, 0.9615], ["O", 0.2989, 0.5534, 0.6906], ["O", 0.4604, 0.491, 0.6153], ["O", 0.9414, 0.2054, 0.8184], ["O", 0.6394, 0.0994, 0.9217], ["O", 0.9671, 0.1525, 0.6664], ["O", 0.2846, 0.6529, 0.6163], ["Hf", 0.0506, 0.8835, 0.6461], ["Ge", 0.0118, 0.7279, 0.8668], ["Ge", 0.5519, 0.5442, 0.9356], ["O", 0.3204, 0.3378, 0.6668], ["O", 0.9122, 0.9362, 0.9634], ["O", 0.1424, 0.0631, 0.9296], ["Hf", 0.7896, 0.2471, 0.7487], ["O", 0.8017, 0.19, 0.7106], ["Ge", 0.9694, 0.9245, 0.9305], ["O", 0.4817, 0.2808, 0.7704], ["O", 0.5291, 0.7913, 0.7715], ["O", 0.3329, 0.0664, 0.7248], ["O", 0.9701, 0.4875, 0.6162], ["O", 0.3565, 0.811, 0.664], ["Ge", 0.9127, 0.9587, 0.767], ["O", 0.4892, 0.0032, 0.618], ["O", 0.6079, 0.7203, 0.9441], ["Ge", 0.6521, 0.4325, 0.7705], ["O", 0.7427, 0.3964, 0.7454], ["O", 0.8378, 0.6372, 0.9643], ["O", 0.3195, 0.876, 0.7661], ["O", 0.0997, 0.4181, 0.915], ["Ge", 0.4249, 0.9191, 0.8423], ["O", 0.0629, 0.0867, 0.751], ["Hf", 0.2608, 0.22, 0.7585], ["O", 0.7165, 0.4895, 0.8044], ["Hf", 0.8977, 0.5887, 0.9319], ["O", 0.8025, 0.8446, 0.7417], ["O", 0.1197, 0.4797, 0.8527], ["O", 0.6309, 0.5722, 0.7616], ["Hf", 0.4478, 0.1013, 0.792], ["O", 0.4766, 0.1608, 0.6653], ["O", 0.4888, 0.4476, 0.9645], ["Ge", 0.9056, 0.3392, 0.8148], ["O", 0.7805, 0.4721, 0.6624], ["O", 0.53, 0.4022, 0.6957], ["O", 0.9842, 0.7825, 0.9184], ["O", 0.3168, 0.9657, 0.8237], ["O", 0.4533, 0.863, 0.7174], ["O", 0.3459, 0.0095, 0.9116], ["Ge", 0.1341, 0.433, 0.7719], ["O", 0.8056, 0.0379, 0.775], ["Ge", 0.8567, 0.2212, 0.6769], ["Ge", 0.7386, 0.7433, 0.6377], ["O", 0.5966, 0.9349, 0.9698], ["O", 0.6024, 0.4229, 0.8611], ["O", 0.6203, 0.6072, 0.659], ["O", 0.5463, 0.9769, 0.8128], ["O", 0.2468, 0.5897, 0.7542], ["O", 0.1645, 0.3419, 0.9645], ["O", 0.1256, 0.135, 0.8374], ["O", 0.161, 0.3109, 0.6185], ["O", 0.4569, 0.8246, 0.9142], ["Ge", 0.6867, 0.6741, 0.732], ["O", 0.83, 0.3792, 0.8442], ["O", 0.5283, 0.6323, 0.7155], ["O", 0.7753, 0.279, 0.7909], ["O", 0.5374, 0.2182, 0.824], ["O", 0.1867, 0.8575, 0.6167], ["O", 0.67, 0.8237, 0.6181], ["Ge", 0.9432, 0.509, 0.65], ["O", 0.3289, 0.1908, 0.6176], ["O", 0.344, 0.6727, 0.9637], ["O", 0.1785, 0.0233, 0.6711], ["O", 0.8525, 0.7052, 0.6173], ["O", 0.056, 0.6873, 0.8331], ["O", 0.02, 0.0174, 0.6184], ["Ge", 0.3238, 0.9047, 0.7291], ["Ge", 0.58, 0.1541, 0.6384], ["Ge", 0.3272, 0.723, 0.696], ["O", 0.2553, 0.0833, 0.788], ["Ge", 0.9715, 0.1303, 0.8473], ["O", 0.8625, 0.9336, 0.9043], ["Ge", 0.6285, 0.965, 0.7817], ["Ge", 0.8039, 0.8362, 0.8739]]}, "definitions": "The barrier for holes is the channel's valence edge less the insulator's, and that for electrons is the insulator's conduction edge less the channel's. By our own rule, the glass's valence edge passes over one filled level for every 20 anions, which in oxides usually puts it 0.2 to 0.7 eV under the highest, and with nitrogen can put it further. Its conduction edge passes over up to as many empty levels that are spread over fewer than ten atoms.", "run_times": ["r²SCAN and HSE06 on the channel's crystal (4 atoms): 11 s on 16 vCPUs (Intel Xeon).", "melt, quench and vibrations of the glass with PET-MAD, 6 runs (105 atoms): 1,583 to 1,987 s each on 4 vCPUs (AMD EPYC).", "r²SCAN relaxation of the glass in the DFT code, 6 runs (105 atoms): 256 to 707 s each on 16 vCPUs (Intel Xeon).", "levels of the glass in the DFT code, once with HSE06 and twice with dielectric-dependent PBE0, 6 runs (105 atoms): 606 to 902 s each on 16 vCPUs (Intel Xeon).", "melt and quench of the insulator on the channel with PET-MAD, 10 runs (297 atoms): 825 to 1,916 s each on 16 vCPUs (AMD EPYC, Intel Xeon).", "r²SCAN relaxation of the stack in the DFT code, 10 runs (387 atoms): 425 to 1,431 s each on 16 vCPUs (Intel Xeon)."]}